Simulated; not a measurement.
{"formula": "MnCo2InN", "space_group": "P4/mmm", "property": "relaxed structure and formation energy", "method": {"name": "r²SCAN", "program": "dft", "known_error": "On magnetic metals in our tests, it missed measured formation enthalpies by 0.08 eV per atom and volumes by 2% on average. Its competing phases and elements may have used any of our builds. Put on one zero, their energies agreed within 0.13 meV per atom in nine of ten, but about one magnetic run in fifty ended in another state."}, "notes": ["A learned potential took the relaxation's first steps, and DFT finished it. No distortion of lower symmetry was looked for, except any that an order of spins or orbitals brings, so the crystal may be unstable against one.", "The hull is built from a list of measured and predicted phases of these elements, in the same method. Most of those were relaxed by a learned potential and then loosely by DFT, which in a few left the potential's cell as it was.", "In our tests the cohesive energies of 22 transition metals missed by 0.4 eV per atom on average, and a compound carries its elements' errors in proportion.", "The states at the Fermi level are averaged over about 0.1 eV.", "Our list of phases has no other structure of this formula, so none was compared.", "r²SCAN can give a metal moments that are too large, or that the real one lacks, and can choose the wrong order.", "r²SCAN puts the magnetic metals Cr, Fe and Co too low in energy beside many of their compounds, so this crystal's energy above the hull may be too high."], "caution": "Some of these results are doubtful; see the notes after them.", "structure": {"cell": {"a": 3.886, "c": 3.909}, "sites": [["Mn", "1a", 0, 0, 0], ["Co", "2e", 0, 0.5, 0.5], ["In", "1c", 0.5, 0.5, 0], ["N", "1b", 0, 0, 0.5]], "relaxed_in": "r²SCAN", "before_relaxation": {"source": "a calculated one from the Alexandria database", "space_group": "P4/mmm", "cell": {"a": 3.896, "c": 3.906}, "sites": [["Mn", "1a", 0, 0, 0], ["Co", "2e", 0, 0.5, 0.5], ["In", "1c", 0.5, 0.5, 0], ["N", "1b", 0, 0, 0.5]]}}, "values": {"formation_energy_eV_per_atom": -0.098, "energy_above_hull_meV_per_atom": 140, "cohesive_energy_eV_per_atom": 4.07, "band_gap_eV": 0.0, "states_at_fermi_level_per_eV_per_atom": 0.44, "unenhanced_sommerfeld_coefficient_mJ_per_K2_per_mol_of_atoms": 1.05, "density_g_per_cm3": 8.49, "volume_Å3_per_atom": 11.81, "magnetic_order": "ferromagnetic", "kind_of_order_is_decided_in_this_method": false, "net_moment_μB_per_formula_unit": 5.28, "dimensions_of_bonding": 3, "is_polar": false, "nearest_neighbours_Å": {"Co–N": 1.94, "Mn–N": 1.95, "Mn–In": 2.75}, "neighbours": {"Mn": "2 N at 1.95 Å (180° apart), 4 In at 2.75 Å and 8 Co at 2.76 Å", "Co": "2 N at 1.94 Å (180° apart), 4 Co at 2.75 Å, 4 Mn at 2.76 Å and 4 In at 2.76 Å", "In": "4 Mn at 2.75 Å and 8 Co at 2.76 Å [cuboctahedron]", "N": "4 Co at 1.94 Å and 2 Mn at 1.95 Å [NCo₄Mn₂ octahedron]"}, "shortest_distances_of_other_pairs_Å": {"Mn–Mn": 3.89, "In–In": 3.89}, "lowest_mixture_of_other_formulas": [{"formula": "MnN", "space_group": "Fm-3m", "share_of_atoms": 0.4, "formation_energy_eV_per_atom": -0.587, "structure_is_from": "the Materials Project"}, {"formula": "Co", "share_of_atoms": 0.333}, {"formula": "CoIn3", "space_group": "P4_2/mnm", "share_of_atoms": 0.267, "formation_energy_eV_per_atom": -0.011, "structure_is_from": "the Materials Project"}], "energy_above_that_mixture_meV_per_atom": 140}, "notes_on_the_results": {"notes": ["The formation energy is relative to antiferromagnetic δ-Mn (lower in r²SCAN than its usual form), ferromagnetic fcc Co (lower in r²SCAN than its usual form), tetragonal In and N₂ molecules.", "The magnetic order is undecided, since the lowest states are too close to rank with confidence."]}, "run_times": {"relaxation_and_ground_state": ["The learned potential PET-OMat, first guess at the structure, which DFT may not use (5 atoms): 8 s on 4 vCPUs (AMD EPYC).", "r²SCAN single point, 15 runs: from 8 s (5 atoms, 588 k-points, light settings) to 45 s (10 atoms, 320 k-points, spin-polarised, light settings) on 4 vCPUs (Intel Xeon), summing to 5.6 min.", "r²SCAN single point, 3 runs (10 atoms, spin-polarised): from 5 s (300 k-points, light settings) to 23 s (384 k-points, light settings) on 16 vCPUs, summing to 35 s.", "r²SCAN relaxation (5 atoms, 640 k-points, spin-polarised, 5 steps): 27 s on 4 vCPUs (Intel Xeon).", "r²SCAN relaxation, 5 runs (spin-polarised): from 7 s (5 atoms, 1,458 k-points, 4 steps) to 37 s (10 atoms, 300 k-points, 7 steps) on 16 vCPUs, summing to 94 s.", "r²SCAN single point with band energies (5 atoms, 1,568 k-points, bands at 333 k-points, spin-polarised): 10 s on 16 vCPUs (AMD EPYC).", "Together these used 62 vCPU-minutes."]}}